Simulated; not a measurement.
{"what": "The passage of one Sb atom through monolayer 1H-WSe₂ with a vacancy of one W and all its six Se neighbours.", "series": ["Metals through monolayer 1H-WSe₂ with a vacancy of one W and all its six Se neighbours (the metal changes)", "Sb through openings in monolayer 1H-WSe₂ (the opening changes)"], "method": "Plane-wave PAW DFT in our DFT code, with a smooth cutoff about 450 eV, Gaussian smearing of 0.01 eV, a dipole correction and a search for lower electronic states at each minimum and top. Structures, and every value that names no other method, are from r²SCAN+rVV10 on Γ alone, at its own lattice constant. The values of HSE06+rVV10, rev-vdW-DF2, RPBE are single points at those structures, and not their own minima or saddles. HSE06's rVV10 has our DFT code's own fitted damping. RPBE has no dispersion. Each value under energies includes the change that r²SCAN+rVV10 gave on a Γ-centred 3×3 k-mesh. The periodic cell is neutral, with one guest, and the sheet free-standing, with no substrate, metal film or field. Energies are static, with no zero-point or thermal terms, and with collinear spin and no spin–orbit coupling.", "search": "The learned potential PET-MAD-S 1.6 proposed the structures: it dropped the atom on up to ten spots of each face (or of one, where they're alike) and put it at 16 random places in the sheet, all within 3.9 Å of the defect's middle, and relaxed 1 way through, of which 1 had its minima relaxed in DFT. The minima and tops given here were then relaxed in r²SCAN+rVV10, with every atom free and the cell fixed, the tops by a climbing elastic band. The atom was also dropped into the widest channel in r²SCAN+rVV10 itself. The path is the lowest over all those hops, which may be joined through copies by symmetry. Hops that looked far lower than the highest weren't climbed. No path was tried on which the atom stays behind in place of one of the sheet's, so a lower route may exist.", "lab_check": "The barriers are unchecked, as we found no measured one for a metal's passage through a known opening. Against related measurements, mostly on supported sheets or bulk crystals, r²SCAN+rVV10 missed two of our marks. Taking a top under the free atom's energy plus 0.3 eV as passable, it gave 4 of 5 reported outcomes (3 of them inferred with DFT's help), but not the only one that was blocked, Au at bilayer silica. For K on graphene it gave a binding 46% (0.46 eV) stronger, and a height just over 7% lower, than those on graphite, against marks of 25% and 7%. It met our marks on 6 bond lengths in graphene's holes (1.2% off on average; 4 are EXAFS fits of N-doped carbon powders) and on adatoms' sites and magnetism (5 of 6 right, but not Co's site).", "known_errors": "The search can miss a lower path or minimum. A second one, with other random starts and twice the effort, moved 5 of 58 random cases' barriers by over 0.1 eV: one down by 0.4 eV (53%), and four up by 8 to 14%. Another learned potential led DFT to a barrier over 0.1 eV lower in 2 of 27 (by 4 to 5%), and to such a deeper minimum in 1 of 28 (by 7% of its binding). Cells about twice as large moved 10 barriers by 0.05 eV on average (1.5% of their mean, but 45% of the smallest), and their binding energies by up to 7%, though the cases that depend most on the k-mesh weren't among them. In 4 cases VASP, on the same structures, differed by up to 0.02 eV in the barrier (at most 8%) and up to 0.13 eV in the binding energy (29% of that one).", "definitions": "A minimum counts if the guest has pulled none of the sheet's atoms from its place and lies within 4.7 Å of the defect's axis, or else only where no other was found. A landing is the lowest such one that an atom dropped from that side relaxed into, which can lie within the sheet, or at which the proposed paths stopped at over 2.2 Å from the middle on that side, if the way from there has the same top. A barrier is the path's top over that landing, so it leaves out the energy to get away again afterwards. The binding energy is the free atom's and the empty sheet's, less that of the deepest minimum that counts, which needn't lie on the path. A height is over the sheet's middle plane, as that lies about the atom. The solid metal is rhombohedral Sb.", "empty_sheet": {"cell": "W26Se48", "unstrained_lattice_constant_A": 3.299, "faces_are_alike": true, "widest_straight_channel_radius_to_the_nuclei_A": 3.27, "cell_moment_muB": {"r²SCAN+rVV10": 0.0, "HSE06+rVV10": 0.0, "rev-vdW-DF2": 0.0, "RPBE": 0.0}, "highest_filled_and_lowest_empty_level_from_the_upper_vacuum_eV": {"r²SCAN+rVV10": [-5.24, -4.92], "HSE06+rVV10": [-5.53, -4.79]}, "about": "This is the lowest form that was found from starts near the plain cut. One whose atoms have hopped to other sites could be lower.", "largest_move_as_the_opening_relaxed_A": 0.46}, "free_atom_moment_muB": {"r²SCAN+rVV10": 3.0, "HSE06+rVV10": 3.0, "rev-vdW-DF2": 3.0, "RPBE": 3.0}, "outcome": "From above the atom relaxes as far as it does from below, so no barrier was found on the way in. What holds it back is the depth of its minimum. In r²SCAN+rVV10 the opening holds the atom 6.1 eV more tightly than the perfect sheet does, so getting away costs more than passing.", "energies": {"barrier_from_above_eV": {"r²SCAN+rVV10": 0.0}, "binding_energy_eV": {"r²SCAN+rVV10": 6.38, "HSE06+rVV10": 6.67, "rev-vdW-DF2": 6.44, "RPBE": 5.63}, "deepest_minimum_over_the_solid_metal_eV": {"r²SCAN+rVV10": -3.59}, "deepest_minimum_over_an_adatom_on_the_perfect_sheet_eV": {"r²SCAN+rVV10": -6.13, "HSE06+rVV10": -6.36, "rev-vdW-DF2": -6.15, "RPBE": -5.71}}, "agreement": {"binding_energy": "The 4 functionals span 1.04 eV (16% of r²SCAN+rVV10's value), and agree on the sign."}, "landing_from_above": {"height_A": -0.0, "nearest_neighbours_A": {"W": [2.97, 2.97, 3.03, 3.03, 3.17, 3.17]}, "guest_hirshfeld_moment_muB": 0.02, "guest_bader_charge_e": -0.37, "largest_move_of_a_sheet_atom_A": 0.27, "cell_moment_muB": {"r²SCAN+rVV10": 1.0, "HSE06+rVV10": 1.0, "rev-vdW-DF2": 1.0, "RPBE": 1.0}, "highest_filled_and_lowest_empty_level_from_the_upper_vacuum_eV": {"r²SCAN+rVV10": [-5.33, -5.09], "HSE06+rVV10": [-5.58, -5.0]}}, "structures": {"about": "Cartesian positions in Å, from r²SCAN+rVV10, of the guest and of 24 of the sheet's atoms about its way.", "cell": [[14.846, 8.572, 0.0], [-14.846, 8.572, 0.0], [0.0, 0.0, 17.0]], "empty": ["W 3.24 -0.38 0.00", "Se 4.90 -1.01 1.70", "Se 4.90 -1.01 -1.70", "Se -2.94 1.70 1.58", "Se -2.94 1.70 -1.58", "W -1.34 2.98 0.00", "Se -1.60 4.74 1.70", "Se -1.60 4.74 -1.70", "W 1.35 2.98 0.00", "Se 2.91 1.67 1.58", "Se 2.91 1.67 -1.58", "Se 1.60 4.74 1.71", "Se 1.60 4.74 -1.71", "W -1.91 -2.66 0.00", "Se 0.01 -3.35 1.58", "Se 0.01 -3.35 -1.58", "W 1.95 -2.62 0.00", "Se 3.32 -3.74 1.70", "Se 3.32 -3.74 -1.70", "Se -3.31 -3.75 1.71", "Se -3.31 -3.75 -1.71", "Se -4.90 -0.99 1.70", "Se -4.90 -0.99 -1.70", "W -3.25 -0.33 0.00"], "landing_from_above": ["Sb -0.09 0.05 0.00", "W 3.07 -0.17 0.00", "Se 4.81 -0.93 1.65", "Se 4.81 -0.93 -1.65", "Se -3.04 1.75 1.65", "Se -3.04 1.75 -1.65", "W -1.37 2.73 0.00", "Se -1.60 4.62 1.65", "Se -1.60 4.62 -1.65", "W 1.35 2.72 0.00", "Se 3.05 1.76 1.64", "Se 3.05 1.76 -1.64", "Se 1.58 4.61 1.65", "Se 1.58 4.61 -1.65", "W -1.67 -2.53 0.00", "Se 0.00 -3.52 1.64", "Se 0.00 -3.52 -1.64", "W 1.69 -2.57 0.00", "Se 3.21 -3.70 1.65", "Se 3.21 -3.70 -1.65", "Se -3.20 -3.67 1.65", "Se -3.20 -3.68 -1.65", "Se -4.80 -0.92 1.65", "Se -4.80 -0.92 -1.66", "W -3.05 -0.18 0.00"]}, "run_times": ["relaxation with r²SCAN+rVV10 in our DFT code (3 atoms): 8 s on 8 vCPUs (AMD EPYC).", "starting structures, relaxed by the learned potential PET-MAD-S 1.6 (74 atoms): 56 s on 4 vCPUs (AMD EPYC).", "r²SCAN+rVV10 relaxations in our DFT code, with searches for lower electronic states, 23 runs (74 to 75 atoms): 365 to 9,618 s each on 16 vCPUs (AMD EPYC, Intel Xeon).", "a search for resting places and paths, by the learned potential PET-MAD-S 1.6 (75 atoms): 118 s on 8 vCPUs (Intel Xeon).", "single points in our DFT code, with searches for lower electronic states, by r²SCAN+rVV10, rev-vdW-DF2, RPBE, 3 runs (1 to 75 atoms): 48 to 5,343 s each on 16 vCPUs (AMD EPYC, Intel Xeon).", "HSE06+rVV10 single point in our DFT code, started from r²SCAN+rVV10's, with searches for lower electronic states (75 atoms): 69 s on one H100.", "HSE06+rVV10 single point in our DFT code, started from r²SCAN+rVV10's, with searches for lower electronic states, 2 runs (1 to 74 atoms): 15 to 120 s each on one H200.", "r²SCAN+rVV10 relaxation of the solid metal in our DFT code (2 atoms): 16 s on 8 vCPUs (AMD EPYC)."]}